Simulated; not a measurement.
{"formula": "SiO2", "space_group": "P3_221", "property": "electric field gradients and quadrupole couplings", "method": {"name": "r²SCAN", "program": "dft", "known_error": "In our tests on 74 crystals, 83 quadrupole couplings of various elements lay typically 10% from the measured ones, and within 25% four times in five, though small ones can be far off."}, "notes": ["The gradients are for atoms at rest. Vzz is the tensor's principal value of largest size. A coupling is the size of eQVzz/h, for the isotope's tabulated quadrupole moment Q (Stone, IAEA, INDC(NDS)-0833, 2021).", "The remaining notes are on the crystal's structure and ground state.", "The gap in r²SCAN is typically 20 to 30% too narrow, by our tests."], "structure": {"cell": {"a": 4.922, "c": 5.417}, "sites": [["Si", "3a", 0.4692, 0, "2/3"], ["O", "6c", 0.1446, 0.7313, 0.5485]], "relaxed_in": "r²SCAN", "starting_structure": "a measured one from the Crystallography Open Database"}, "values": {"sites": {"Si": {"Vzz_1e21_V_per_m2": 0.75, "asymmetry": 0.57}, "O": {"Vzz_1e21_V_per_m2": 9.1, "asymmetry": 0.2, "Vzz_axis": "at 18° to its shortest bond (to Si)", "isotope": "17O", "quadrupole_coupling_size_MHz": 5.63, "highest_NQR_line_MHz": 1.68}}}, "measured": ["Measured on SiO2 (P41212): field gradient asymmetry 0.125 (for O).", "Measured on SiO2 (P41212): quadrupole coupling 5.3 MHz (for O, for ¹⁷O)."], "ground_state": {"method": "r²SCAN", "program": "dft", "energy_above_hull_meV_per_atom": 0, "magnetic_order": "none"}, "notes_on_the_results": {"notes": ["By Löwdin's projections, O's p orbital along the axis of Vzz holds 1.59 electrons, and the two across it 1.81 each on average. These counts move charge from anions to cations, so they compare only between sites with like neighbours, and to about 0.03 electron. They can explain a change of tens of percent in a gradient, but no smaller one."]}, "run_times": {"this_property": ["r²SCAN single point with electric field gradients (9 atoms, 448 k-points): 10 s on 4 vCPUs (Intel Xeon).", "r²SCAN single point (9 atoms, 448 k-points): 11 s on 4 vCPUs (Intel Xeon).", "Together these used 84 vCPU-seconds."]}}